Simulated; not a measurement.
{"formula": "K3Pb2NpS6", "space_group": "C2/m", "property": "Bader charges", "method": {"name": "r²SCAN+rVV10, with Bader's analysis of the density", "program": "our DFT code", "known_error": "In our tests on over 100 crystals, our DFT code's and VASP's mean charges of an element differed by 0.01 e in the median, and by about 0.3 e at most, in perchlorates, where our DFT code's match a calculation with all the electrons."}, "notes": ["A Bader charge is not an oxidation state: in a salt it's usually smaller, and in an alloy it also counts how the atoms share the space.", "Our own script averages the atoms' charges, and gives any maximum of the density on a bond between two like atoms of a non-metal or metalloid to those atoms.", "The values leave out spin–orbit coupling.", "The remaining notes are on the crystal's structure and ground state.", "A partly filled 5f shell has several states in r²SCAN, and a calculation can end in one that is up to 0.1 eV per atom above the lowest, with another gap and another ranking of the magnetic orders.", "The ground state's moments on neptunium are the spins alone, without the orbital moments that spin–orbit coupling brings. The real moments on neptunium, and their order, may be quite different, or they may vanish.", "r²SCAN puts the filled 5f levels of neptunium too high and the empty ones too low, so the real gap may be much wider than r²SCAN's.", "With spin–orbit coupling a gap in r²SCAN+rVV10 is usually too narrow, so it needn't be nearer the real one than the gap without.", "r²SCAN+rVV10 can choose the wrong magnetic order, or give one to a crystal that really has none."], "values": {"mean_charges_e": {"K": 0.81, "Pb": 1.07, "Np": 2.05, "S": -1.1}, "mean_basin_volumes_Å3": {"K": 21.2, "Pb": 24.9, "Np": 18.4, "S": 32.4}}, "structure": {"cell": {"a": 7.289, "b": 12.548, "c": 7.525, "beta": 108.58}, "sites": [["K", "2a", 0, 0, 0], ["K", "4g", 0, 0.3241, 0], ["Pb", "4h", 0, 0.1675, 0.5], ["Np", "2d", 0, 0.5, 0.5], ["S", "4i", 0.2716, 0, 0.7079], ["S", "8j", 0.2218, 0.3491, 0.7097]], "relaxed_in": "r²SCAN+rVV10", "starting_structure": "a calculated one from the Alexandria database"}, "ground_state": {"method": "r²SCAN+rVV10", "program": "our DFT code", "energy_above_hull_meV_per_atom": 0, "magnetic_order": "antiferromagnetic"}, "run_times": {"this_property": ["Our DFT code, r²SCAN+rVV10 single point with Bader charges (24 atoms, 72 k-points, spin-polarised): 85 s on 16 vCPUs (AMD EPYC)."]}}